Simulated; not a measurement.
{"formula": "MgPd8Al2", "space_group": "Immm", "property": "electric field gradients and quadrupole couplings", "method": {"name": "r²SCAN", "program": "our DFT code", "known_error": "In our tests on 74 crystals, 83 quadrupole couplings of various elements lay typically 10% from the measured ones, and within 25% four times in five, though small ones can be far off."}, "notes": ["The gradients are for atoms at rest. Vzz is the tensor's principal value of largest size. A coupling is the size of eQVzz/h, for the isotope's tabulated quadrupole moment Q (Stone, IAEA, INDC(NDS)-0833, 2021). A site's number counts its element's sites in the structure's order."], "caution": "Some of these results are doubtful; see the notes after them.", "structure": {"cell": {"a": 4.051, "b": 6.923, "c": 11.82}, "sites": [["Mg", "2a", 0, 0, 0], ["Pd", "4h", 0, 0.1919, 0.5], ["Pd", "4j", 0.5, 0, 0.1464], ["Pd", "8l", 0, 0.2826, 0.1618], ["Al", "4i", 0, 0, 0.3052]], "relaxed_in": "r²SCAN", "starting_structure": "a calculated one from the Alexandria database"}, "values": {"sites": {"Mg": {"Vzz_1e21_V_per_m2": 0.29, "asymmetry": 0.52, "isotope": "25Mg", "quadrupole_coupling_size_MHz": 1.42, "highest_NQR_line_MHz": 0.405}, "Pd1": {"Vzz_1e21_V_per_m2": null}, "Pd2": {"Vzz_1e21_V_per_m2": -4.88, "asymmetry": 0.69, "isotope": "105Pd", "quadrupole_coupling_size_MHz": 77.9, "highest_NQR_line_MHz": 21.7}, "Pd3": {"Vzz_1e21_V_per_m2": 3.33, "asymmetry": 0.42, "isotope": "105Pd", "quadrupole_coupling_size_MHz": 53.2, "highest_NQR_line_MHz": 15.5}, "Al": {"Vzz_1e21_V_per_m2": 0.62, "asymmetry": 0.8, "Vzz_axis": "along c", "isotope": "27Al", "quadrupole_coupling_size_MHz": 2.19, "highest_NQR_line_MHz": 0.598}}}, "ground_state": {"method": "r²SCAN", "program": "our DFT code", "energy_above_hull_meV_per_atom": 38, "magnetic_order": "none"}, "notes_on_the_results": {"notes": ["In 10²¹ V/m², Vzz comes out as −0.66 (asymmetry 0.24) at Pd1. That isn't given as a value, since it changes much with the k-points.", "At Al, a coarser mesh of k-points changes the gradient by 6%.", "By Löwdin's projections, Al's p orbital along the axis of Vzz holds 0.71 electrons, and the two across it 0.72 each on average. These counts move charge from anions to cations, so they compare only between sites with like neighbours, and to about 0.03 electron. In our tests an imbalance of under 0.2 electron followed the gradient poorly.", "The gradient at Pd2 and Pd3 is what is left of large parts that cancel. In our repeats of gradients over 0.3 × 10²¹ V/m² that passed our other checks, our DFT code's and VASP's sizes differed by over a quarter at 3 of 36 sites of Pd and 12 of 55 of Pt.", "At Mg, Pd2 and Pd3, a coarser mesh of k-points may change the gradient by up to a quarter, or by 0.04 × 10²¹ V/m² where it is small."]}, "run_times": {"this_property": ["Our DFT code, r²SCAN single point with electric field gradients (11 atoms, 1,152 k-points): 14 s on 16 vCPUs (AMD EPYC).", "Our DFT code, r²SCAN single point with electric field gradients (11 atoms, 540 k-points): 22 s on 4 vCPUs (AMD EPYC).", "Our DFT code, r²SCAN single point (11 atoms, 540 k-points): 36 s on 4 vCPUs (AMD EPYC).", "Together these used 7.6 vCPU-minutes."]}}